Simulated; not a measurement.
{"formula": "LiRa2RuO6", "space_group": "Fm-3m", "property": "band gap", "method": {"name": "HSE06, without phonons or spin–orbit coupling", "program": "dft", "known_error": "In our one test on a magnet of a 4d or 5d metal HSE06's gap was about 2 eV wider than the measured one, and in 44 magnetic insulators of 3d metals it missed by 0.7 eV on average."}, "notes": ["The least direct gap is taken within one spin.", "HSE06 with spin–orbit coupling isn't set up here for magnets.", "Spin–orbit coupling, which is left out, may change this gap.", "An atomic sphere holds only a third to three quarters of a 4d or 5d ion's spin.", "The remaining notes are on the crystal's structure and ground state.", "Nearly all the compounds of Ra from which the hull is built are copies of like elements' compounds, so a missing competing phase is likelier than usual.", "Without a U, r²SCAN can turn an insulating oxide or halide with moments into a metal.", "The magnetic orders were compared without spin–orbit coupling, which is strong on Ru, and can change which is lowest.", "r²SCAN can give a metal moments that are too large, or that the real one lacks, and can choose the wrong order."], "caution": "Some of these results are doubtful; see the notes after them.", "structure": {"cell": {"a": 8.218}, "sites": [["Li", "4a", 0, 0, 0], ["Ra", "8c", 0.25, 0.25, 0.25], ["Ru", "4b", 0.5, 0.5, 0.5], ["O", "24e", 0.2697, 0, 0]], "relaxed_in": "r²SCAN", "starting_structure": "a guess, made by putting other elements into another crystal's structure, with its cell estimated from like compounds, by learned potentials and a fit to DFT's volumes"}, "values": {"band_gap_eV": 0.33, "gap_type": "indirect", "valence_top_at": "Γ", "conduction_bottom_at": "X", "least_direct_gap_eV": 0.45, "least_direct_gap_at": "X", "band_gap_with_spin_orbit_eV": null, "sizes_of_the_largest_moments_within_atomic_spheres_μB": {"Ru": 0.52}}, "ground_state": {"method": "r²SCAN", "program": "dft", "energy_above_hull_meV_per_atom": 1, "band_gap_eV": 0.0, "band_gap_with_spin_orbit_eV": 0.0, "magnetic_order": "ferromagnetic"}, "notes_on_the_results": {"notes": ["Both edges belong to the majority spin.", "HSE06's state is the lower of two that were found with the d or f orbitals filled differently, by 20 meV per atom.", "HSE06 can hold up moments and open a false gap in a compound of a 4d or 5d metal that is really a metal, as many ruthenates and molybdates are.", "The remaining notes are on the crystal's structure and ground state.", "The Ru ions lie on a symmetry axis and, by a rough count from the net moment, may have their d level partly filled. Uniform strains that split it led to no clearly lower state, but no run started from a Jahn–Teller distortion that alternates from ion to ion. So r²SCAN could have missed a gap that needs such a distortion, or an order of the orbitals or charges."]}, "run_times": {"this_property": ["HSE06 single point with band energies, 3 runs (10 atoms, 5×5×5 k-mesh, bands at 7 k-points, spin-polarised): 59 s to 1.9 min each on 16 vCPUs (Intel Xeon), summing to 4.2 min.", "PBEsol+U single point, 4 runs (10 atoms, 16 k-points, spin-polarised): 6 to 8 s each on 4 vCPUs (Intel Xeon), summing to 28 s.", "PBEsol+U search for the lowest filling of the orbitals (10 atoms, 16 k-points, spin-polarised, light settings): 87 s on 4 vCPUs (Intel Xeon).", "Together these used 75 vCPU-minutes."]}}